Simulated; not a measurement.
{"formula": "Cs2Hg3S4", "space_group": "Ibam", "property": "relaxed structure and ground state", "method": {"name": "PBEsol", "program": "dft", "in_general": "The crystal is relaxed with density functional theory in a plane-wave PAW code, using PBEsol, a GGA functional, with spin. DFT starts from a learned potential's guess (PET-MAD or PET-OMat) where that lies near the starting structure, and from the starting structure too where the guess goes far. A few collinear magnetic orders are tried wherever a moment survives, and the relaxation keeps the starting symmetry unless such an order lowers it. All this is at 0 K, for perfectly ordered crystals, without zero-point energy, spin–orbit coupling, a Hubbard U or long-range dispersion forces."}, "structure": {"cell": {"a": 6.306, "b": 11.544, "c": 14.209}, "sites": [["Cs", "8j", 0.2438, 0.3808, 0], ["Hg", "4a", 0, 0, 0.25], ["Hg", "8g", 0, 0.3379, 0.25], ["S", "16k", 0.2194, 0.1342, 0.1425]], "relaxed_in": "PBEsol", "starting_structure": "a measured one from the Crystallography Open Database", "before_relaxation": {"space_group": "Ibam", "cell": {"a": 6.278, "b": 11.601, "c": 14.431}, "sites": [["Cs", "8j", 0.2418, 0.3788, 0], ["Hg", "4a", 0, 0, 0.25], ["Hg", "8g", 0, 0.3402, 0.25], ["S", "16k", 0.2205, 0.1316, 0.143]]}}, "values": {"volume_Å3_per_atom": 28.73, "density_g_per_cm3": 6.39, "formation_energy_eV_per_atom": -0.626, "band_gap_eV": 1.72, "least_direct_gap_eV": 1.75, "magnetic_order": "none"}, "measured": ["Measured at 293 K: a = 6.278 Å, b = 11.601 Å and c = 14.431 Å (Islam et al., Chemistry of Materials, 2014; COD 4002165). The relaxed volume is 1.6% smaller. In the measured cell, the relaxed fractional coordinates put every atom within 0.04 Å of its measured place."], "notes_on_the_results": {"notes": ["Relaxed Cs₂Hg₃S₄: space group Ibam, 18 atoms in the primitive cell, 28.73 Å³ per atom, 6.39 g/cm³", "Neighbours: Cs has 8 S at 3.50 to 3.88 Å [CsS₈ cube]. Hg1 has 4 S at 2.58 Å [HgS₄ tetrahedron, angles 106 to 115°]. Hg2 has 4 S (2 at 2.36 and 2 at 3.13 Å, the nearest two 164° apart) [HgS₄, with angles of 82, 95, 97 and 164°]. S has 3 Hg (1 at 2.36, 1 at 2.58 and 1 at 3.13 Å, the nearest two 96° apart) and 4 Cs at 3.50 to 3.88 Å. The shortest Hg–Hg distance is 3.67 Å and Cs–Hg 3.90 Å.", "Formation energy: −0.626 eV per atom, from bcc Cs (space group Im-3m), solid Hg (space group R-3m) and orthorhombic S₈ (space group Fddd).", "Magnetism: no moments survive from a start with parallel spins.", "Band gap (PBEsol): 1.72 eV, indirect, from a point near k = (0, 0.3, 0) to Γ. At their nearest, the two edges' k-points lie 0.16 Å⁻¹ apart. The least direct gap is 1.75 eV, at Γ. Here k is in the reciprocal axes of the conventional cell."]}, "run_times": {"this_calculation": ["PBEsol single point, 2 runs (18 atoms): 18 s (24 k-points, spin-polarised) and 20 s (80 k-points) on 4 vCPUs (AMD EPYC).", "PBEsol relaxation (18 atoms, 24 k-points, 6 steps): 21 s on 4 vCPUs (AMD EPYC).", "PBEsol single point with band energies (18 atoms, 24 k-points, bands at 58 k-points): 9 s on 16 vCPUs (AMD EPYC).", "PBEsol single point with band energies (18 atoms, 24 k-points, bands at 12 k-points): 14 s on 4 vCPUs (AMD EPYC).", "Together these used 7.3 vCPU-minutes."]}}